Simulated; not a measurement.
{"formula": "K6OI2Cl2", "space_group": "C2/m", "property": "band gap", "method": {"name": "HSE06, without phonons or spin–orbit coupling, but for the values that name the coupling", "program": "dft", "known_error": "In our tests on 150 semiconductors to which it gave 1 to 4 eV, HSE06 missed the measured gap by 0.3 eV on average, and was up to about 1 eV too narrow in ionic ones."}, "notes": ["The change that spin–orbit coupling makes to the gap is from HSE06 made self-consistent with it."], "structure": {"cell": {"a": 7.857, "b": 12.912, "c": 8.231, "beta": 109.09}, "sites": [["K", "4i", 0.2069, 0, 0.8091], ["K", "8j", 0.2064, 0.1485, 0.1884], ["O", "2a", 0, 0, 0], ["I", "4h", 0, 0.1825, 0.5], ["Cl", "4g", 0, 0.3405, 0]], "relaxed_in": "r²SCAN+rVV10", "starting_structure": "a calculated one from the Alexandria database"}, "values": {"band_gap_eV": 3.0, "gap_type": "direct", "valence_top_at": "Γ", "conduction_bottom_at": "Γ", "least_direct_gap_eV": 3.0, "band_gap_with_spin_orbit_eV": 3.0, "least_direct_gap_with_spin_orbit_eV": 3.0}, "ground_state": {"method": "r²SCAN+rVV10", "program": "dft", "energy_above_hull_meV_per_atom": 63, "band_gap_eV": 2.03, "band_gap_with_spin_orbit_eV": 2.03, "magnetic_order": "none"}, "run_times": {"this_property": ["HSE06 single point with band energies, 2 runs (11 atoms): 15 s (3×3×3 k-mesh, bands at 6 k-points) and 15 s (18 k-points, bands at 1 k-point) on 16 vCPUs (Intel Xeon).", "HSE06+SOC single point with band energies (11 atoms, 18 k-points, bands at 1 k-point): 2.1 min on 32 vCPUs (Intel Xeon).", "Together these used 76 vCPU-minutes."]}}